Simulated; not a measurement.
{"formula": "K2Fe(TeO4)2·2H2O", "space_group": "P-1", "property": "effective masses", "method": {"name": "r²SCAN+U without spin–orbit coupling or phonons, as the bare bands' conductivity masses, averaged over each edge's carriers at 300 K", "program": "The DFT code and BoltzTraP2 26.3.1"}, "notes": ["A carrier's mass is the harmonic mean over directions.", "The distance to the next band is the least at one k-point, among the states within 0.1 eV of the edge.", "The moments are held in their order, which a real crystal may have lost at 300 K. Another order, even of nearly the same energy, can halve or double a heavy mass.", "Values are capped at 50 mₑ. A heavier mass is only rough, and the interpolation's noise can make it far too light.", "These masses can depend strongly on the U, and with the same U two codes differed by a quarter in one of our tests. Real carriers in such a crystal may hop as small polarons, which are left out.", "The remaining notes are on the crystal's structure and ground state.", "In our tests on oxides, the gap in r²SCAN with a U missed measured ones by 0.5 eV on average, and was about as often too wide as too narrow.", "r²SCAN+U can choose the wrong magnetic order, or give one to a crystal that really has none."], "caution": "Some of these results are doubtful; see the notes after them.", "structure": {"cell": {"a": 5.889, "b": 6.594, "c": 7.768, "alpha": 113.96, "beta": 96.53, "gamma": 104.2}, "sites": [["K", "2i", 0.2966, 0.6898, 0.2426], ["Fe", "1a", 0, 0, 0], ["H", "2i", 0.1235, 0.0143, 0.6934], ["H", "2i", 0.14, 0.1435, 0.3891], ["Te", "2i", 0.3549, 0.6932, 0.7545], ["O", "2i", 0.0358, 0.9943, 0.2791], ["O", "2i", 0.1134, 0.7047, 0.8863], ["O", "2i", 0.2976, 0.3885, 0.589], ["O", "2i", 0.366, 0.2201, 0.0646], ["O", "2i", 0.3658, 0.8805, 0.635]], "relaxed_in": "r²SCAN+U (U = 2.5 eV on Fe)", "starting_structure": "a calculated one from the Open Quantum Materials Database"}, "values": {"electron_mass_mₑ": 0.66, "electron_masses_by_direction_mₑ": {"at 15° from [1−1−1]": 0.59, "at 16° from the normal to the bc plane": 0.68, "at 6° from [01−1]": 0.71}, "electron_density_of_states_mass_mₑ": 0.64, "effective_density_of_conduction_states_at_300_K_per_cm3": 1.3e+19, "distance_to_the_next_conduction_band_of_its_spin_eV": 0.96, "hole_mass_mₑ": "over 50", "hole_masses_by_direction_mₑ": {"at 20° from [111]": "over 50", "at 2° from [1−1−1]": "over 50", "at 17° from [01−1]": "over 50"}, "hole_density_of_states_mass_mₑ": 25, "effective_density_of_valence_states_at_300_K_per_cm3": 3.1e+21, "distance_to_the_next_valence_band_of_its_spin_eV": 1.34}, "ground_state": {"method": "r²SCAN+U", "program": "dft", "energy_above_hull_meV_per_atom": 98, "magnetic_order": "antiferromagnetic"}, "notes_on_the_results": {"notes": ["Holes: 240 mₑ at 20° from [111], 640 at 2° from [1−1−1] and 3800 at 17° from [01−1], with a harmonic mean of 500. Their density-of-states mass, with all bands and valleys, is 24.7 mₑ. At the edge's own wavevector, the next band of its spin lies 1.38 eV lower. Among the states within 0.1 eV of the edge, that vertical distance falls to about 1.34 eV.", "The magnetic cell is twice as large as the crystal's primitive cell. That folds the bands, so the next band can be the same one, brought from another wavevector."], "on_the_method": {"known_error": "We have no test on magnets or on bands as narrow as its holes', whose masses depend strongly on the functional and the U, and whose real carriers often hop as small polarons."}}, "run_times": {"this_property": ["r²SCAN+U single point with band energies, 5 runs (38 atoms, 84 k-points, spin-polarised): from 59 s (bands at 197 k-points) to 7.5 min (bands at 320 k-points) on 16 vCPUs, summing to 16 min.", "BoltzTraP2, band interpolation and Boltzmann transport (38 atoms, 4 bands, 455 irreducible k-points): 6 s on 4 vCPUs (AMD EPYC).", "Together these used 4.4 vCPU-hours."]}}